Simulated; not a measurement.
{"formula": "InSe", "space_group": "R3m", "property": "point defect", "of": {"defect": "As on Se's site", "site": ["Se", "3a", 0, 0, 0.2832]}, "method": {"name": "r²SCAN+rVV10 supercell at one k-point, searched from several starting structures in PBEsol, corrected for its size, and set against HSE06's band edges, with the energies of the states that are stable or nearly so from a larger supercell of 128 atoms", "program": "VASP 6.6.1, with our DFT code for the band edges and the permittivity, and pydefect 0.10.1 for the correction", "known_error": "Twenty-four acceptors' levels were 0.26 eV from measured ones on average, and mostly too deep; formation energies were 0.5 eV off for Schottky and Frenkel pairs, nearly all in halides, and a like calculation of neutral oxygen vacancies was 0.8 eV off; those tests had no larger supercell, with which 21 acceptors' error fell from 0.22 to 0.16 eV."}, "caution": "Some of these results are doubtful; see the notes after them.", "values": {"host_band_gap_eV": 1.15, "stable_charges": [0, -1], "transition_levels": [{"charges": "0/-1", "above_valence_band_eV": 0.04, "below_conduction_band_eV": 1.1, "kind": "probably a shallow acceptor"}], "formation_energy_with_fermi_level_at_valence_band_top_eV": {"0": 1.32, "-1": 1.37}, "formation_energy_with_fermi_level_in_mid_gap_eV": 0.79, "growth_for_these_energies": {"favours_the_defect": "most", "chemical_potentials_from_elements_at_0_K_eV": {"As": -0.14, "Se": -0.73}, "in_equilibrium_with": ["solid InAs from the Materials Project"]}, "unpaired_electrons": {"0": 1, "-1": 0}}, "structure": {"cell": {"a": 4.019, "c": 25.252}, "sites": [["In", "3a", 0, 0, 0], ["In", "3a", 0, 0, 0.1103], ["Se", "3a", 0, 0, 0.2832], ["Se", "3a", 0, 0, 0.4938]], "relaxed_in": "r²SCAN+rVV10", "starting_structure": "a calculated one from the Materials Project"}, "ground_state": {"method": "r²SCAN+rVV10", "program": "our DFT code", "energy_above_hull_meV_per_atom": 0, "magnetic_order": "none"}, "notes_on_the_results": {"notes": ["Charges from +1 to −1 were calculated, in a supercell of 48 atoms whose images lie 11.9 Å apart. There, at one mean-value k-point, away from Γ, VASP relaxed 17 defect structures with PBEsol, and then, with r²SCAN+rVV10, the best at each charge that the defect held. A relaxation stops, often at its first step in the second functional, once it is predicted to gain under 4 meV more in the first or 8 meV in the second, and that gain is counted. One that runs out of steps may have up to 50 meV left. The size correction (after Kumagai and Oba) uses a static permittivity of 7.6 to 10.7 by axis. Each of two sites of Se had its own search through the charges. The numbers here are for the site Se1, on which the defect costs least in r²SCAN+rVV10, to within 0.05 eV, at a charge of 0.", "Aligned by the mean electrostatic potential, HSE06's valence-band top lies 0.18 eV below r²SCAN+rVV10's, and its conduction-band bottom 0.18 eV above r²SCAN+rVV10's, whose gap is 0.79 eV with the supercell's settings. Unless it is said below, a deep level stays put while those edges move, so its depth changes by that edge's shift.", "With r²SCAN+rVV10, VASP also relaxed the states that are stable or nearly so in a larger supercell, of 128 atoms whose images lie 16.1 Å apart, and corrected them likewise. That changed their energies by +0.16 eV at 0 and +0.02 eV at −1. The results include those changes, while the structures and any other state's energy are the first cell's. Counting from the valence-band top, the first cell alone gave (0/−1) at 0.18 eV. A still larger cell might move (0/−1) by up to as much again, either way.", "At a charge of 0 the hole has a wide orbital made of the band's own states, so that hole's energy is counted from the valence-band top, and moves with it from r²SCAN to HSE06.", "At a charge of −1, it has 3 In at 2.60 Å, where Se had 3 In at 2.64 Å. At a charge of 0, with one unpaired electron, it has 3 In at 2.59 Å, where Se had 3 In at 2.64 Å.", "The levels on the other site are only for information, and are from r²SCAN+rVV10's energies in the first supercell, counted from HSE06's valence-band top. On Se2 it costs as much in mid-gap, and has (0/−1) shallow, about 0.04 eV from the valence-band top by a hydrogen-like model.", "These numbers aren't settled, and are only for information. With the Fermi level at the valence-band top, the formation energy came out at 2.87 eV at a charge of +1.", "The level (0/−1) is probably shallow, since nearly all of its depth is the correction for the cell's size. Only the nearest neighbours are listed, so longer bonds may be left out. An element's sites are numbered in the order in which the structure lists them.", "The remaining notes are on the crystal's structure and ground state.", "At its size, the gap in r²SCAN+rVV10 is typically 20 to 40% too narrow, by our tests, and can be under half the real one."]}, "run_times": {"this_property": ["Our DFT code, r²SCAN single point, 2 runs (4 atoms): 4 s (100 k-points) and 9 s (392 k-points) on 4 vCPUs (AMD EPYC).", "Our DFT code, r²SCAN single point with band energies, 3 runs (4 atoms): from 7 s (196 k-points, bands at 4 k-points) to 11 s (242 k-points, bands at 150 k-points) on 4 vCPUs (AMD EPYC), summing to 26 s.", "Our DFT code, HSE06 single point (4 atoms, 196 k-points): 27 s on 16 vCPUs (AMD EPYC).", "Our DFT code, r²SCAN DFPT Γ-point phonons, permittivity and Born charges with their ground state (4 atoms, 242 k-points, further k-points of its own for the field's response): 24 s on 16 vCPUs (AMD EPYC).", "pydefect, finite-size charge corrections, 16 runs: 2 to 3 s each on 4 vCPUs, summing to 37 s.", "Its runs, timed or not, include those on the perfect crystal, and any on an element, but not those behind its hull of competing phases."]}}